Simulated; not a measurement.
{"formula": "SrAuNpTe3", "space_group": "Cmcm", "property": "Bader charges", "method": {"name": "r²SCAN+rVV10, with Bader's analysis of the density", "program": "our DFT code", "known_error": "In our tests on over 100 crystals, our DFT code's and VASP's mean charges of an element differed by 0.01 e in the median, and by about 0.3 e at most, in perchlorates, where our DFT code's match a calculation with all the electrons."}, "notes": ["Sites are numbered by element in the order of the structure's list, and are given only where an element's atoms differ by 0.05 e or more.", "A Bader charge is not an oxidation state: in a salt it's usually smaller, and in an alloy it also counts how the atoms share the space.", "Our own script averages the atoms' charges, and gives any maximum of the density on a bond between two like atoms of a non-metal or metalloid to those atoms.", "The values leave out spin–orbit coupling.", "The remaining notes are on the crystal's structure and ground state.", "A partly filled 5f shell has several states in r²SCAN, and a calculation can end in one that is up to 0.1 eV per atom above the lowest, with another gap and another ranking of the magnetic orders.", "The ground state's moments on neptunium are the spins alone, without the orbital moments that spin–orbit coupling brings. The real moments on neptunium, and their order, may be quite different, or they may vanish.", "Spin–orbit coupling, which is left out, splits the 5f bands of neptunium, and may change the band gap markedly.", "With moments on an open 5f shell, the gap in r²SCAN+rVV10 was typically one to two thirds of HSE06's in our tests, both without spin–orbit coupling, which may narrow them.", "r²SCAN+rVV10 can choose the wrong magnetic order, or give one to a crystal that really has none."], "caution": "The crystal's structure or ground state is in some doubt; see the notes after the results.", "structure": {"cell": {"a": 4.393, "b": 14.81, "c": 11.468}, "sites": [["Sr", "4c", 0, 0.2393, 0.25], ["Au", "4c", 0, 0.531, 0.25], ["Np", "4a", 0, 0, 0], ["Te", "4c", 0, 0.9109, 0.25], ["Te", "8f", 0, 0.3535, 0.561]], "relaxed_in": "r²SCAN+rVV10", "starting_structure": "a calculated one from the Alexandria database"}, "values": {"mean_charges_e": {"Sr": 1.5, "Au": -0.45, "Np": 1.65, "Te": -0.9}, "charges_of_unlike_sites_e": {"Te1": -0.82, "Te2": -0.93}, "mean_basin_volumes_Å3": {"Sr": 20.6, "Au": 26.0, "Np": 22.8, "Te": 39.0}}, "ground_state": {"method": "r²SCAN+rVV10", "program": "our DFT code", "energy_above_hull_meV_per_atom": 33, "magnetic_order": "antiferromagnetic", "kind_of_order_is_decided_in_this_method": false}, "notes_on_the_results": {"notes": ["The remaining notes are on the crystal's structure and ground state.", "The magnetic order is undecided, since the lowest states are too close to rank with confidence.", "The gap depends on the order: in r²SCAN+rVV10 and on the same k-points, another state, with a net moment of 4.0 μB per formula unit, has a gap that is 0.32 eV narrower."]}, "run_times": {"this_property": ["Our DFT code, r²SCAN+rVV10 single point with Bader charges (24 atoms, 80 k-points, spin-polarised): 3.7 min on 16 vCPUs (AMD EPYC)."]}}